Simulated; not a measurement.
{"formula": "LiCr2S4", "space_group": "Fd-3m", "property": "band gap", "method": {"name": "HSE06, without phonons or spin–orbit coupling", "program": "dft", "known_error": "In our tests HSE06 and r²SCAN disagreed on which magnets are half-metals, as on Co₂MnSi and Co₂FeSi, and we have no test of one spin's gap against measurement."}, "notes": ["HSE06 exaggerates a metal's splitting of the spins, and can make a half-metal of one that really has no such gap, or no moments.", "The calculation keeps the crystal's symmetry, so it could miss a gap that needs orbitals or charges to order, or atoms to pair.", "The remaining notes are on the crystal's structure and ground state.", "Without a U, r²SCAN can turn an insulating sulfide or selenide with moments into a metal, as r²SCAN did GaV₄S₈ in our tests, though most such metals had no gap in HSE06 either.", "r²SCAN can give a metal moments that are too large, or that the real one lacks, and can choose the wrong order."], "caution": "The crystal's structure or ground state is in some doubt; see the notes after the results.", "values": {"band_gap_eV": 0.0, "gap_of_one_spin_eV": 2.8}, "structure": {"origin_choice": 2, "cell": {"a": 9.967}, "sites": [["Li", "8a", 0.125, 0.125, 0.125], ["Cr", "16d", 0.5, 0.5, 0.5], ["S", "32e", 0.2601, 0.2601, 0.2601]], "relaxed_in": "r²SCAN", "starting_structure": "a calculated one from the Materials Project"}, "ground_state": {"method": "r²SCAN", "program": "dft", "energy_above_hull_meV_per_atom": 59, "band_gap_eV": 0.0, "magnetic_order": "ferromagnetic"}, "notes_on_the_results": {"notes": ["The valence and conduction bands overlap, by at least 0.59 eV.", "It is a half-metal in HSE06: the minority spin has a gap of 2.80 eV, with the Fermi level about 0.2 eV above the gap's lower edge.", "In r²SCAN it is a half-metal too.", "The remaining notes are on the crystal's structure and ground state.", "The crystal's relaxation began in space group I4_1/amd with 14 atoms in the primitive cell, and ended within 0.03 Å of the higher symmetry of space group Fd-3m.", "Another structure of this formula, one from the Materials Project in space group C2/m, lies 7 meV per atom below the crystal."]}, "run_times": {"this_property": ["HSE06 single point with band energies, 2 runs (14 atoms, 75 k-points, bands at 11 k-points, spin-polarised): 63 to 79 s each on 16 vCPUs (Intel Xeon).", "PBEsol+U single point, 6 runs (14 atoms, 2×2×2 k-mesh, spin-polarised): 7 to 9 s each on 4 vCPUs (Intel Xeon), summing to 47 s.", "PBEsol+U search for the lowest filling of the orbitals (14 atoms, 2×2×2 k-mesh, spin-polarised, light settings): 5 s on 4 vCPUs (Intel Xeon).", "Together these used 41 vCPU-minutes."]}}